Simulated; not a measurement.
{"conductor": "TiN (rock salt)", "space_group": "Fm-3m (225)", "shape": "a free-standing wire along [110]", "atoms_in_the_bare_cut's_repeat": "Ti7N7", "nominal_diameter_nm_at_r²SCAN's_lattice": 0.75, "series": ["The wires of TiN (rock salt) along [110]", "Conductors' bare wires of about 0.8 nm in diameter"], "about": "The ballistic conductance counts the channels that are open along the current, with the atoms at rest. It's the most that this perfect periodic structure could pass, with ideal contacts, and isn't a resistivity: a real line conducts far less once it's longer than a mean free path, and roughness can scatter its surface's states most.", "method": "Plane-wave PAW DFT in VASP, in r²SCAN, PBEsol and RPBE, at 450 eV, with the datasets N and Ti_pv, about 11 Å of vacuum and no dipole correction. The structure is r²SCAN's, and in PBEsol and RPBE it's scaled evenly to that method's own bulk volume, without being relaxed again. The self-consistent run, which gives the work function, has a Gaussian smearing of 0.06 eV, and k-points that span 60 Å or more. In its fixed potential we took the bands and their slopes at 53 k-points in r²SCAN, on a mesh that is 3 times as fine near the Fermi level. Our own script then continued each level linearly across its cell of that mesh, found the chemical potential at 300 K, and averaged the number of open channels over the electrons' energies. The bulk's values are calculated likewise, along the same direction. The nominal diameter and cross-section are those of a cylinder that holds the conductor's atoms at the bulk's mean volume for an atom. The excess energy is at 0 K, over as much of the bulk crystal as its atoms make. 1 fΩ m² is 10⁻¹⁵ Ω m², and one quantum is 77.5 µS.", "structure_found_by": "Of the round cuts of about this diameter through the crystal, we took the one that breaks the fewest bonds for its girth and keeps near the formula, by a count of bonds and not by DFT. It keeps r²SCAN's bulk lattice along its axis, in the shortest repeat. PBEsol relaxed all its atoms, both as cut and from a shaken start with no symmetry. The shaken one ended no lower, to within 6 meV, so r²SCAN then relaxed the other. Longer repeats and other packings weren't searched, so it needn't be the lowest form, and a real wire might reconstruct or break up. r²SCAN's relaxation has 0.1 eV of smearing, and k-points that span 40 Å or more. With those it also tried a start with parallel moments and one with mixed signs. The cell is 0.173 eV lower with moments, so it was relaxed again with them, and the other methods start from those. Each method's final run also started from larger moments, whose state is taken, with no further relaxation, if it's over 3 meV lower. r²SCAN was also searched again with its final run's settings, from parallel and mixed moments, and the lowest settled state is taken if it's over 3 meV lower, in that method alone and with no further relaxation. Another magnetic order may be lower still.", "tests": "Our sums gave free electrons' exact conductance within 1% in one, two and three dimensions, but they can miscount at a node or a small gap, usually upwards, unless the mesh there is very fine. Several metals' bulk conductances are within about 1% of those that a second code, our DFT code, gave by another method, and CoSi's and CuAl2's within 3%. A finer mesh moved most tested bulks' by at most about 1%. In six wires, of Cu, Ru, Mo, NiAl, CoSi and NbAs, a cutoff of 600 eV, 5 Å more vacuum or denser k-points in the self-consistent run moved r²SCAN's conductance by at most 1.3%, its excess energy by 0.2% and its work function by 0.09 eV (2%). Two other settings matter more. ", "lab_check": "The conductance hasn't been checked against measurements. The work functions missed our check, on 24 clean faces of ten elements, in films of 1.5 nm or more, against Derry, Kern and Worth's recommended values (as arXiv:1902.07811 quotes them). On average r²SCAN's were 0.28 eV (5.9%) off, PBEsol's 0.20 eV (4.2%) and RPBE's 0.41 eV (8.7%), mostly too low, where our mark was 5%. Their changes between faces were 38 to 43% off, against a mark of 35%, though about 89% had the right sign.", "doubts": ["Some of these results are doubtful; see the notes after them."], "results": {"r²SCAN": {"ballistic_conductance_along": {"[110]": {"in_quanta_of_2e2_over_h": 1.74, "per_area_of_the_cross_section_per_fOhm_m2": 0.303, "the_bulk's_per_fOhm_m2": 1.26, "over_the_bulk's": 0.241, "quanta_with_the_chemical_potential_shifted_by_eV": {"-0.2": 2.54, "-0.1": 2.47, "+0.1": 1.52, "+0.2": 1.98}, "percent_in_the_up_spin": 43, "conductivity_over_the_bulk's_if_all_states_had_one_lifetime": 0.177}}, "density_of_states_at_the_chemical_potential_per_eV_and_atom_of_the_conductor": 0.179, "the_bulk's_density_of_states": 0.409, "work_function_eV": 3.89, "excess_energy_eV_per_atom": 0.892, "excess_energy_per_nominal_surface_J_m2": 2.83, "moments_in_the_atoms'_spheres_muB": {"least": -0.04, "most": 0.65, "sum": 1.61}}, "PBEsol": {"lengths_scaled_by": 0.9933, "ballistic_conductance_along": {"[110]": {"in_quanta_of_2e2_over_h": 2.73, "per_area_of_the_cross_section_per_fOhm_m2": 0.483, "the_bulk's_per_fOhm_m2": 1.27, "over_the_bulk's": 0.381, "quanta_with_the_chemical_potential_shifted_by_eV": {"-0.2": 3.29, "-0.1": 2.91, "+0.1": 2.73, "+0.2": 3.24}, "percent_in_the_up_spin": 61, "conductivity_over_the_bulk's_if_all_states_had_one_lifetime": 0.169}}, "density_of_states_at_the_chemical_potential_per_eV_and_atom_of_the_conductor": 0.475, "the_bulk's_density_of_states": 0.404, "work_function_eV": 3.81, "excess_energy_eV_per_atom": 0.925, "excess_energy_per_nominal_surface_J_m2": 2.97, "moments_in_the_atoms'_spheres_muB": {"least": -0.02, "most": 0.55, "sum": 1.35}}, "RPBE": {"lengths_scaled_by": 1.0095, "ballistic_conductance_along": {"[110]": {"in_quanta_of_2e2_over_h": 2.42, "per_area_of_the_cross_section_per_fOhm_m2": 0.415, "the_bulk's_per_fOhm_m2": 1.23, "over_the_bulk's": 0.337, "quanta_with_the_chemical_potential_shifted_by_eV": {"-0.2": 3.03, "-0.1": 2.55, "+0.1": 1.93, "+0.2": 3.5}, "percent_in_the_up_spin": 59, "conductivity_over_the_bulk's_if_all_states_had_one_lifetime": 0.18}}, "density_of_states_at_the_chemical_potential_per_eV_and_atom_of_the_conductor": 0.4, "the_bulk's_density_of_states": 0.44, "work_function_eV": 3.69, "excess_energy_eV_per_atom": 0.734, "excess_energy_per_nominal_surface_J_m2": 2.28, "moments_in_the_atoms'_spheres_muB": {"least": -0.03, "most": 0.57, "sum": 1.49}}}, "agreement_on_the_conductance_per_area": {"[110]": {"range_across_methods_as_percent_of_their_mean": 45, "it_is": "below the bulk's in every method"}}, "inside_the_wire": {"about": "In r²SCAN. The shares of the conductance along [110] weigh each state by its projections on the atoms' spheres, which favour d orbitals.", "a_bond_joins_atoms_of_the_ideal_cut_within_A": 2.54, "percent_of_the_bulk's_bonds_lost": 26, "mean_change_in_a_bond's_length_percent": -2.9, "widest_distance_across_between_nuclei_A": 6.8, "percent_of_atoms_that_lost_a_bond": 79, "percent_of_the_conductance_on_those": 75}, "structure_in_r²SCAN": {"repeat_A": [[2.9943, 0.0, 0.0]], "currents'_directions": {"[110]": [1.0, 0.0, 0.0]}, "atoms_A": [["Ti", 0.0, 4.342, 8.133], ["N", 1.497, 5.251, 6.878], ["N", 1.497, 3.487, 9.362], ["N", 0.0, 6.166, 9.35], ["N", 0.0, 2.557, 6.864], ["Ti", 1.497, 6.917, 8.005], ["Ti", 1.498, 5.171, 10.481], ["Ti", 1.497, 3.669, 5.619], ["Ti", 1.497, 1.928, 8.011], ["Ti", 0.0, 6.111, 5.719], ["Ti", 0.0, 2.81, 10.561], ["N", 0.0, 7.592, 6.959], ["N", 0.001, 4.377, 11.527], ["N", 0.0, 4.371, 4.68]], "their_moments_muB": [-0.04, -0.02, -0.02, 0.0, -0.04, 0.04, 0.0, 0.08, 0.65, 0.58, 0.4, -0.02, -0.02, -0.01]}, "notes_on_the_results": {"doubts": ["It has moments in r²SCAN, unlike the bulk in these runs. r²SCAN tends to overestimate a metal's moments, so they may be too large or spurious."]}, "run_times": ["r²SCAN relaxation of a bulk crystal, in VASP, 2 runs (2 atoms): 19 to 41 s each on 16 vCPUs (AMD EPYC).", "r²SCAN bands of a bulk crystal, in VASP (2 atoms): 343 s on 16 vCPUs (Intel Xeon).", "PBEsol relaxation of a bulk crystal, in VASP, 2 runs (2 atoms): 12 to 13 s each on 16 vCPUs (AMD EPYC, Intel Xeon).", "PBEsol bands of a bulk crystal, in VASP (2 atoms): 87 s on 16 vCPUs (Intel Xeon).", "RPBE relaxation of a bulk crystal, in VASP, 2 runs (2 atoms): 11 to 15 s each on 16 vCPUs (AMD EPYC, Intel Xeon).", "RPBE bands of a bulk crystal, in VASP (2 atoms): 105 s on 16 vCPUs (Intel Xeon).", "PBEsol relaxation of a wire, in VASP, 2 runs (14 atoms): 181 to 208 s each on 32 vCPUs (AMD EPYC, Intel Xeon).", "r²SCAN relaxation of a wire, in VASP, 2 runs (14 atoms): 241 to 347 s each on 32 vCPUs (AMD EPYC, Intel Xeon).", "r²SCAN single point of a wire, in VASP, 5 runs (14 atoms): 240 to 435 s each on 32 vCPUs (AMD EPYC, Intel Xeon).", "r²SCAN relaxation of a wire, in VASP, which ended unfinished (14 atoms): 581 s on 32 vCPUs (AMD EPYC).", "r²SCAN bands of a wire, in VASP (14 atoms): 1,482 s on 32 vCPUs (AMD EPYC).", "r²SCAN single point of a bulk crystal, in VASP (2 atoms): 110 s on 16 vCPUs (Intel Xeon).", "PBEsol bands of a wire, in VASP (14 atoms): 728 s on 32 vCPUs (AMD EPYC).", "PBEsol single point of a wire, in VASP (14 atoms): 138 s on 32 vCPUs (AMD EPYC).", "PBEsol single point of a bulk crystal, in VASP (2 atoms): 24 s on 16 vCPUs (Intel Xeon).", "RPBE bands of a wire, in VASP (14 atoms): 569 s on 32 vCPUs (Intel Xeon).", "RPBE single point of a wire, in VASP (14 atoms): 121 s on 32 vCPUs (Intel Xeon).", "RPBE single point of a bulk crystal, in VASP (2 atoms): 41 s on 16 vCPUs (AMD EPYC)."]}